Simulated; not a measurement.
{"formula": "ZrMnGe", "space_group": "P-62m", "property": "magnetic ordering temperature, exchange couplings and magnons", "method": {"name": "r²SCAN linear response, with a classical Monte Carlo", "program": "The DFT code and UppASD 6.0.2"}, "notes": ["The spins are turned slightly, with all the electrons free to relax, and the energy is mapped on E = −Σ J e·e over pairs of unit vectors, so a positive J favours parallel spins.", "The Curie–Weiss temperature is much rougher than an ordering temperature, and can have the wrong sign where couplings compete.", "A coupling's neighbours are the number of such pairs that an atom of its first site has, on average.", "The remaining notes are on the crystal's structure and ground state.", "r²SCAN can give a metal moments that are too large, or that the real one lacks, and can choose the wrong order.", "r²SCAN's large moments on Mn made several metals' volumes over 5% too large in our tests."], "caution": "Some of these results are doubtful; see the notes after them.", "structure": {"cell": {"a": 6.839, "c": 3.815}, "sites": [["Zr", "3f", 0.4117, 0, 0], ["Mn", "3g", 0.7515, 0, 0.5], ["Ge", "1a", 0, 0, 0], ["Ge", "2d", "1/3", "2/3", 0.5]], "relaxed_in": "r²SCAN", "starting_structure": "a calculated one from the Open Quantum Materials Database"}, "values": {"curie_temperature_K": 466, "mean_field_temperature_K": 749, "curie_weiss_temperature_K": 749, "model_keeps_the_order": true, "magnon_bandwidth_meV": 269, "spin_wave_stiffness_meV_Å2": 494, "exchange_stiffness_pJ_per_m": 11, "mean_spins_with_what_they_induce_μB": {"Mn": 2.88}, "chief_couplings": [{"pair": "Mn–Mn", "distance_Å": 2.94, "neighbours": 2, "J_meV": -6.0}, {"pair": "Mn–Mn", "distance_Å": 3.81, "neighbours": 2, "J_meV": 63.6}, {"pair": "Mn–Mn", "distance_Å": 4.54, "neighbours": 4, "J_meV": 4.4}, {"pair": "Mn–Mn", "distance_Å": 4.82, "neighbours": 4, "J_meV": -7.2}, {"pair": "Mn–Mn", "distance_Å": 5.93, "neighbours": 8, "J_meV": 8.5}, {"pair": "Mn–Mn", "distance_Å": 7.63, "neighbours": 2, "J_meV": -4.6}, {"pair": "Mn–Mn", "distance_Å": 7.83, "neighbours": 8, "J_meV": 4.0}, {"pair": "Mn–Mn", "distance_Å": 7.83, "neighbours": 4, "J_meV": -2.2}]}, "ground_state": {"method": "r²SCAN", "program": "dft", "energy_above_hull_meV_per_atom": 0, "magnetic_order": "ferromagnetic"}, "notes_on_the_results": {"notes": ["In this calculation it is a metal. The moment on Zr (0.52 μB) counts as induced, and not as a spin. Induced moments are by Hirshfeld's partitioning.", "All of one atom's couplings add up to: Mn +194 meV. The model fades them out between 12 and 24 Å, and each sum is of the faded ones, though the chief couplings are given whole.", "In the model this order is stable against every small turn, so no spiral, canting or other order lies lower.", "Couplings that oppose this order cancel 35% of those that favour it. The Monte Carlo's figure is sensitive to errors in that share.", "The magnons are from linear spin-wave theory without anisotropy. Their stiffness is the geometric mean of three principal values that run from 410 to 730 meV Å². The higher magnons would be broadened by the electrons' spin flips.", "The response is on a k-mesh of 832 points, with a smearing of 0.1 eV.", "A metal's distant couplings converge slowly. In our test on 142 metals of up to 16 atoms, by the force theorem, a k-mesh 1.5 times as fine, with the couplings faded out by 36 Å, changed the mean-field temperature by a median 1%. It changed those stiffnesses and magnon speeds that we would give as values by a median 3%, and one in ten by over 14%, and it reversed the order's stability against small turns in 9 of the metals."]}, "run_times": {"this_property": ["r²SCAN single point (9 atoms, 112 k-points, spin-polarised, light settings): 5 s on 4 vCPUs (AMD EPYC).", "r²SCAN single point with exchange couplings (9 atoms, 832 k-points, spin-polarised): 7.3 min on 16 vCPUs (Intel Xeon).", "UppASD, classical Heisenberg Monte Carlo temperature scan with the model's ground state and spin waves (3 spins and 1,725 couplings per cell, supercells of some thousands of spins): 4.0 min on 4 vCPUs (AMD EPYC).", "Together these used 2.2 vCPU-hours."]}}